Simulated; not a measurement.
{"formula": "Sc2Ti4Ge3C3", "space_group": "C2/c", "property": "plasma frequency and Fermi velocity", "method": {"name": "r²SCAN", "program": "The DFT code and BoltzTraP2 26.3.1", "known_error": "In our tests on 28 metals, its plasma frequencies missed the measured ones by 13% in the median and were mostly too high, most of all in the magnets Fe and FeSn, at 1.7 and 2.6 times the measured."}, "notes": ["BoltzTraP2 interpolated the bands from 11012 irreducible k-points. The sums over the Fermi surface are at 300 K, without spin–orbit coupling. The plasma frequency is Drude's, unscreened. All electrons are taken to have one mean free path λ, which isn't calculated. Correlations that make electrons heavier are left out."], "structure": {"cell": {"a": 9.499, "b": 5.48, "c": 13.51, "beta": 103.63}, "sites": [["Sc", "8f", 0.0472, 0.0812, 0.899], ["Ti", "8f", 0.1115, 0.4118, 0.0839], ["Ti", "8f", 0.2244, 0.4191, 0.4161], ["Ge", "4e", 0, 0.5302, 0.25], ["Ge", "8f", 0.1938, 0.11, 0.2511], ["C", "4c", 0.25, 0.25, 0], ["C", "8f", 0.0865, 0.2598, 0.4999]], "relaxed_in": "r²SCAN", "starting_structure": "a calculated one from the Open Quantum Materials Database"}, "values": {"plasma_frequency_eV": 3.26, "rms_fermi_velocity_1e5_m_per_s": 4.01, "resistivity_times_mean_free_path_1e-16_ohm_m2": 19.7, "lowest_plasma_frequency_eV": 2.09, "highest_plasma_frequency_eV": 3.75, "resistivity_times_mean_free_path_along_best_axis_1e-16_ohm_m2": 15.5, "resistivity_times_mean_free_path_along_worst_axis_1e-16_ohm_m2": 39.4}, "ground_state": {"method": "r²SCAN", "program": "dft", "energy_above_hull_meV_per_atom": 77, "magnetic_order": "none"}, "notes_on_the_results": {"notes": ["The plasma frequency is 3.75 eV at 2° from a, 3.68 along b and 2.09 at 2° from the normal to the ab plane, with a root mean square of 3.26. On their own k-mesh, these sums have 0.36 states per eV and atom at the Fermi level.", "The resistivity times λ is 15.5 × 10⁻¹⁶ Ω m² at 2° from a, 16.1 along b and 39.4 at 2° from the normal to the ab plane, with a harmonic mean of 19.7."]}, "run_times": {"this_property": ["r²SCAN single point with band energies, 25 runs (24 atoms, 147 k-points): from 36 s (bands at 70 k-points) to 4.9 min (bands at 1,001 k-points) on 16 vCPUs, summing to 50 min.", "BoltzTraP2, band interpolation and Boltzmann transport, 4 runs (24 atoms): from 3 s (7 bands, 70 irreducible k-points) to 14 s (9 bands, 1,357 irreducible k-points) on 4 vCPUs (Intel Xeon), summing to 28 s.", "BoltzTraP2, band interpolation and Boltzmann transport, 2 runs (24 atoms, 9 bands): 31 s (3,588 irreducible k-points) and 7.6 min (11,012 irreducible k-points) on 32 vCPUs (Intel Xeon).", "Together these used 18 vCPU-hours."]}}